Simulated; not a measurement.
{"formula": "Sc5SnTe5", "space_group": "C2/m", "property": "plasma frequency and Fermi velocity", "method": {"name": "r²SCAN+rVV10", "program": "The DFT code and BoltzTraP2 26.3.1", "known_error": "In our tests on 28 metals, its plasma frequencies missed the measured ones by 13% in the median and were mostly too high, most of all in the magnets Fe and FeSn, at 1.7 and 2.6 times the measured."}, "notes": ["BoltzTraP2 interpolated the bands from 1513 irreducible k-points. The sums over the Fermi surface are at 300 K, without spin–orbit coupling. The plasma frequency is Drude's, unscreened. All electrons are taken to have one mean free path λ, which isn't calculated. Correlations that make electrons heavier are left out."], "structure": {"cell": {"a": 13.05, "b": 5.854, "c": 8.233, "beta": 108.4}, "sites": [["Sc", "2a", 0, 0, 0], ["Sc", "4i", 0.3379, 0, 0.1683], ["Sc", "4i", 0.3378, 0, 0.6699], ["Sn", "2b", 0, 0.5, 0], ["Te", "2d", 0, 0.5, 0.5], ["Te", "4i", 0.1671, 0, 0.3358], ["Te", "4i", 0.1671, 0, 0.8317]], "relaxed_in": "r²SCAN+rVV10", "starting_structure": "a calculated one from the Alexandria database"}, "values": {"plasma_frequency_eV": 2.52, "rms_fermi_velocity_1e5_m_per_s": 5.0, "resistivity_times_mean_free_path_1e-16_ohm_m2": 39.4, "lowest_plasma_frequency_eV": 2.38, "highest_plasma_frequency_eV": 2.75, "resistivity_times_mean_free_path_along_best_axis_1e-16_ohm_m2": 33.4, "resistivity_times_mean_free_path_along_worst_axis_1e-16_ohm_m2": 44.7}, "ground_state": {"method": "r²SCAN+rVV10", "program": "dft", "energy_above_hull_meV_per_atom": 19, "magnetic_order": "none"}, "notes_on_the_results": {"notes": ["The plasma frequency is 2.75 eV along b, 2.41 at 3° from c and 2.38 at 3° from the normal to the bc plane, with a root mean square of 2.52. On their own k-mesh, these sums have 0.26 states per eV and atom at the Fermi level.", "The resistivity times λ is 33.4 × 10⁻¹⁶ Ω m² along b, 42.1 at 22° from [101] and 44.7 at 4° from [10−1], with a harmonic mean of 39.4."]}, "run_times": {"this_property": ["r²SCAN+rVV10 single point with band energies, 7 runs (11 atoms, 180 k-points): from 17 s (bands at 72 k-points) to 82 s (bands at 1,513 k-points) on 16 vCPUs (AMD EPYC), summing to 4.1 min.", "BoltzTraP2, band interpolation and Boltzmann transport, 4 runs (11 atoms): from 2 s (6 bands, 72 irreducible k-points) to 12 s (7 bands, 1,513 irreducible k-points) on 4 vCPUs, summing to 20 s.", "Together these used 67 vCPU-minutes."]}}